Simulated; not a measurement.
{"material": "amorphous Hf₅₀Mg₅₀ oxide", "nominal_atomic_percent": {"Hf": 20.0, "Mg": 20.0, "O": 60.0}, "how_its_cells_were_made": "The learned potential PET-MAD-S 1.6 cooled 6 melts of about 100 atoms (starting temperature 3900 to 4300 K) at 87 to 270 K/ps, with its pressure corrected to DFT's, to 45% of their starting temperature, and then to 300 K in a few ps. VASP, in r²SCAN+rVV10 without spin, then relaxed each glass's atoms and volume at 0 K. Springs kept the hot anions from pairing. So fast a quench leaves more disorder than a real glass has, and the composition may really crystallise or unmix.", "cells": 6, "density": {"method": "The volume that VASP's r²SCAN+rVV10 gave after the learned potential's quench.", "known_error": "It was 4% from the measured density (root mean square) in 45 oxide glasses and dense films.", "g_per_cm3": 6.98}, "thermal_conductivity": {"method": "Calculated by the harmonic theory of Allen and Feldman, in r²SCAN+rVV10 without spin, by our plane-wave PAW DFT code. That relaxed each cell's atoms again at its volume, to 0.003 eV/Å, and found its force constants by perturbation theory, at 500 eV and Γ. They were interpolated to 4×4×4 wavevectors, with the long-ranged forces of the Born charges. A mode's diffusivity sums its couplings to the others by the heat flux, and we gave that sum's delta function a Gaussian's standard deviation of 1.2 meV, which is four spacings of the lower half of the modes. The modes have Bose–Einstein statistics, and the structure is frozen at every temperature. Anharmonicity, the long free paths of sound waves, any electrons' heat and a film's interfaces are left out.", "known_error": "It usually reads low, and it failed its check on films. For about 55 bulk oxide glasses at room temperature, it gave a median 0.8 of the measured value, and 0.65 to 1.1 for eight in ten. About a quarter of those were measured as diffusivities, which we multiplied by our own heat capacities. For 19 oxide and nitride films the median was 0.8 too, but that range was 0.5 to 1.6, and it predicted the changes between one laboratory's films no better than assuming none. In–Zn and In–Ga–Zn oxides read 0.45 to 0.75, and no oxide of Hf or Zr could be checked. Other temperatures are nearly unchecked, and the cold values can be much lower still, as Si₃N₄'s was at 100 K.", "numerical_tests": "In tests on three to fourteen oxide cells each, other k-points, a higher cutoff or HSE06 moved the value at 300 K by under 2%. Twice the atoms moved Al₂O₃'s by 2%, and SiO₂'s by −1 ± 8%. VASP's force constants, with our own sum, agreed within 3% in two cells.", "cautions": ["Some of these results are doubtful; see the notes after them."], "at_300_k_w_per_m_k": 0.891, "its_standard_error_over_the_cells": 0.01, "by_cell_at_300_k_w_per_m_k": {"1": 0.939, "2": 0.909, "3": 0.847, "4": 0.893, "5": 0.888, "6": 0.869}, "thermal_diffusivity_at_300_k_mm2_per_s": 0.341, "by_temperature_w_per_m_k": {"100 K": 0.405, "150 K": 0.587, "200 K": 0.724, "250 K": 0.822, "300 K": 0.891, "400 K": 0.975, "500 K": 1.02, "600 K": 1.05}, "notes_on_the_results": {"cautions": ["In cell 1, the Bragg reflections are near or over our limit for a glass, so there may be some crystalline order.", "In cell 2, some interpolated modes away from Γ are imaginary, and are left out."]}}, "minimum_thermal_conductivity": {"method": "Cahill and Pohl's formula, for comparison, with the speeds of sound from Voigt's averages of VASP's r²SCAN+rVV10 elastic constants. For those a learned potential proposed how the ions follow a strain.", "known_error": "For about 75 oxides and nitrides, the value at 300 K was a median 1.0 times the measured one, and 0.7 to 1.6 for eight in ten. Such cells' Young's moduli average about a fifth under the measured ones, so the speeds are probably a tenth low.", "longitudinal_and_transverse_speeds_km_per_s": [5.26, 2.7], "at_300_k_w_per_m_k": 1.0, "at_high_temperature_w_per_m_k": 1.1}, "thermodynamics": {"method": "Our harmonic sums over the same r²SCAN+rVV10 modes of our DFT code, at constant volume.", "known_error": "They weren't checked against measurements. They leave out anharmonicity, expansion, the glass transition and the configurational entropy.", "heat_capacity_j_per_g_k": {"100 K": 0.142, "150 K": 0.224, "200 K": 0.289, "250 K": 0.338, "300 K": 0.374, "400 K": 0.418, "500 K": 0.443, "600 K": 0.458}, "vibrational_entropy_at_300_k_j_per_k_and_mole_of_atoms": 18.8, "zero_point_energy_mev_per_atom": 69.2}, "vibrations": {"method": "Our sums over the same harmonic r²SCAN+rVV10 modes and Allen–Feldman diffusivities of our DFT code, with the cells pooled. A participation ratio is 1 where all atoms share a mode's energy equally.", "known_error": "They weren't checked against measurements. In four cells of various glasses, VASP's wavenumbers agreed within about 5 cm⁻¹ (root mean square). So small a cell describes the lowest band poorly, and overstates a localised mode's participation ratio.", "columns": ["per cent of the modes", "their mean diffusivity in mm²/s", "per cent of the conductivity at 300 K", "their mean participation ratio at Γ", "per cent of the infrared intensity at Γ, by the Born charges of every cell"], "by_wavenumber_per_cm": {"0 to 50": [1.3, 1.043, 5.4, 0.14, 0.1], "50 to 100": [6.6, 0.51, 12.9, 0.21, 0.8], "100 to 150": [8.6, 0.371, 12.1, 0.23, 1.6], "150 to 200": [7.8, 0.33, 9.4, 0.32, 3.1], "200 to 250": [7.3, 0.327, 8.5, 0.39, 6.3], "250 to 300": [7.7, 0.342, 8.9, 0.38, 8.5], "300 to 350": [8.2, 0.331, 8.7, 0.39, 10.1], "350 to 400": [8.5, 0.325, 8.3, 0.39, 12.9], "400 to 450": [8.2, 0.313, 7.2, 0.39, 15.0], "450 to 500": [7.9, 0.288, 5.9, 0.37, 13.6], "500 to 550": [7.2, 0.267, 4.5, 0.32, 11.3], "550 to 600": [6.4, 0.241, 3.3, 0.31, 6.8], "600 to 650": [4.9, 0.217, 2.1, 0.25, 3.7], "650 to 700": [3.4, 0.235, 1.4, 0.23, 2.1], "700 to 750": [2.8, 0.219, 1.0, 0.19, 2.0], "750 to 800": [2.2, 0.153, 0.5, 0.11, 1.3], "800 to 850": [0.9, 0.096, 0.1, 0.05, 0.7], "850 to 900": [0.2, 0.04, 0.0, 0.03, 0.1]}}, "dielectric_response": {"method": "Perturbation theory in r²SCAN+rVV10 by our DFT code, on a shifted 2×2×2 mesh, with the ions' part from the harmonic modes at Γ. One soft mode can dominate that part in a cell, so these are medians over every cell.", "known_error": "These weren't themselves checked against measurements. In 356 oxide cells both constants were a median 2% above those of a method in VASP, whose static constant erred by about 25% against measured oxides. That one was 1.6 to 1.8 times too high for five of nine films with much La or Zr, and only 0.4 to 0.6 of the four highest measured constants, those of Nb₂O₅, SrTa₂O₆, LaLuO₃ and a bismuth borate.", "electronic_dielectric_constant": 3.73, "static_dielectric_constant": 16.5, "mean_born_charges_e": {"Hf": 4.7, "Mg": 2.09, "O": -2.26}}, "notes_on_the_results": {"remarks": ["2 of the 6 melts showed Bragg peaks at first, and ended amorphous only when cooled again, faster."]}, "run_times": ["r²SCAN+rVV10 relaxation, perturbation theory with a field and Allen–Feldman sums in our DFT code, 6 runs (100 atoms): 556 to 914 s each on 16 vCPUs (AMD EPYC, Intel Xeon)."]}